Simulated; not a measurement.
{"formula": "LaFeIrO6", "space_group": "P312", "property": "piezoelectric response", "method": {"name": "r²SCAN+U (U = 2.5 eV on Fe), from the Berry phases and stresses of strained cells, the Born charges and the vibrations at Γ, at 0 K, with those charges from Berry phases, and with the electronic permittivity in HSE06, in its magnetic order", "program": "dft", "known_error": "In our tests of r²SCAN on three crystals like wurtzite, d₃₃ was 2 to 20% from the measured one, and a soft crystal's coefficients, or those whose electrons' and atoms' parts largely cancel, can be much further off; none of those tests was on a magnet."}, "notes": ["Perturbation theory here doesn't take r²SCAN with spin, so the electronic permittivity, on which k² and g rest in part, is HSE06's. In our tests HSE06's electronic permittivity was 5% below the measured one in MnO, and 7 to 25% below PBEsol+U's in four oxides.", "The coefficients are the independent ones of one domain, in Voigt's notation, with x along a and y in the plane of a and b. e is for a held strain, and d for a free crystal. Both change sign in the inverted crystal.", "The values leave out spin–orbit coupling.", "The remaining notes are on the crystal's structure and ground state.", "The magnetic orders were compared without spin–orbit coupling, which is strong on Ir, and can change which is lowest.", "r²SCAN+U can choose the wrong magnetic order, or give one to a crystal that really has none."], "caution": "The crystal's structure or ground state is in some doubt; see the notes after the results.", "values": {"largest_longitudinal_e_C_per_m2": 0.07, "largest_longitudinal_d_pC_per_N": 1.7, "largest_shear_d_pC_per_N": 12.0, "size_of_hydrostatic_d_pC_per_N": 0.0, "largest_longitudinal_g_mV_m_per_N": 5.4, "largest_thickness_coupling_k2_percent": 0.0, "largest_shear_thickness_coupling_k2_percent": 0.7, "largest_clamped_film_e31f_C_per_m2": 0.62, "largest_harvesting_figure_GPa": 1.3, "e_C_per_m2": {"e14": -0.56, "e22": 0.07}, "d_pC_per_N": {"d14": -11.7, "d22": -1.7}, "elastic_constants_GPa": {"C11": 236, "C12": 129, "C13": 101, "C33": 161, "C44": 53.5, "C15": -21.4}}, "structure": {"cell": {"a": 5.201, "c": 5.139}, "sites": [["La", "1a", 0, 0, 0], ["Fe", "1d", "1/3", "2/3", 0.5], ["Ir", "1f", "2/3", "1/3", 0.5], ["O", "6l", -0.0116, 0.3651, 0.7093]], "relaxed_in": "r²SCAN+U (U = 2.5 eV on Fe)", "starting_structure": "a guess, made by putting other elements into another crystal's structure, and relaxing or resizing it with learned potentials"}, "ground_state": {"method": "r²SCAN+U", "program": "dft", "energy_above_hull_meV_per_atom": 10, "magnetic_order": "antiferromagnetic"}, "notes_on_the_results": {"notes": ["The longitudinal e is largest in size along the lattice's [1 −1 0], at +0.07 C/m². Of that, −0.05 comes from the electrons with the atoms held, and +0.12 from the atoms' shifts, to which the vibration at 255 cm⁻¹ (75% O and 21% Fe, by kinetic energy) gives +0.34.", "A plate's most nearly longitudinal thickness vibration has a coupling k² of under 0.1%, however the plate is cut. A shear thickness vibration's k² is up to 0.7%, with the normal along (x, y, z) = (−0.64, 0.00, 0.77). Its motion is along (x, y, z) = (0.00, 1.00, 0.00), with an e of 0.24 C/m² in size and a stiffness at zero field of 32.4 GPa. The static permittivity along that normal is 27.4.", "In a film that its substrate holds in the plane, the transverse coefficient e₃₁,f, which is the charge on its faces for a stretch in the plane, is up to 0.62 C/m² in size, with the film's normal along the lattice's [1 −1 0]. With that normal, e₃₁,f is −0.62 C/m² for a stretch along (x, y, z) = (0.37, 0.63, 0.68), against +0.48 for one across that. Of the −0.62, −0.38 comes from the electrons with the atoms held, and −0.24 from the atoms' shifts, to which the vibration at 255 cm⁻¹ (75% O and 21% Fe, by kinetic energy) gives −0.57. The harvesting figure e₃₁,f²/ε is up to 1.3 GPa, with the normal along the lattice's [1 −1 0], where the film's relative permittivity is 34.0.", "In size, the largest longitudinal d is 1.7 pC/N, along the lattice's [1 −1 0]. The largest voltage coefficient g of a plate with electrodes on its faces, which is d over the free crystal's permittivity, both along its normal, is 5.4 mV m/N, along the lattice's [1 −1 0]. The largest shear coefficient of any cut is 12.0 pC/N in size, with the field along (x, y, z) = (0.99, 0.00, 0.14), and the shear in the plane normal to the field. The crystal isn't polar, so an equal pressure on all sides gives no polarisation.", "A comparison in PBEsol, with a U of 3.5 eV on Fe and 2.5 eV on Ir, on the crystal relaxed again, gave no result. In PBEsol+U the least direct gap is only 0.24 eV, under our limit of 0.3 eV, below which the response to a field may not be converged. That relaxation, and any run in PBEsol with phonons or Berry phases, count in this record's times, but not in its values.", "The remaining notes are on the crystal's structure and ground state.", "The crystal has moments on Ir, which has no U, and in our tests on such compounds the gap in r²SCAN+U was typically a third of HSE06's."]}, "run_times": {"this_property": ["r²SCAN+U finite-difference Γ-point phonons with their ground state (18 atoms, 196 k-points, spin-polarised): 5.0 min on 16 vCPUs (AMD EPYC).", "r²SCAN+U single point with Berry-phase polarisation, 15 runs (18 atoms, spin-polarised): from 11 s to 46 s (both of those: 196 k-points) on 16 vCPUs (AMD EPYC), summing to 8.9 min.", "HSE06 single point (18 atoms, 48 k-points, spin-polarised): 45 s on 16 vCPUs (AMD EPYC).", "HSE06 DFPT permittivity and Born charges with their ground state (18 atoms, 48 k-points, further k-points of its own for the field's response, spin-polarised): 4.8 min on 32 vCPUs (AMD EPYC).", "PBEsol+U single point, 14 runs (18 atoms, spin-polarised): from 7 s (32 k-points, light settings) to 28 s (256 k-points) on 4 vCPUs (AMD EPYC), summing to 3.7 min.", "PBEsol+U search for the lowest filling of the orbitals, 2 runs (18 atoms, 12 k-points, spin-polarised, light settings): 7 to 10 s each on 4 vCPUs (AMD EPYC).", "PBEsol+U relaxation (18 atoms, 108 k-points, spin-polarised, 6 steps): 13 s on 16 vCPUs (AMD EPYC).", "PBEsol+U single point with band energies (18 atoms, 196 k-points, bands at 73 k-points, spin-polarised): 18 s on 16 vCPUs (AMD EPYC).", "PBEsol+U single point with band energies (18 atoms, 196 k-points, bands at 7 k-points, spin-polarised): 18 s on 4 vCPUs (AMD EPYC).", "Together these used 6.9 vCPU-hours."]}}